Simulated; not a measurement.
{"formula": "NaBaPO4", "space_group": "P3m1", "property": "refractive index and optical absorption", "method": {"name": "r²SCAN by independent particles, moved to HSE06's gap, without excitons, local fields, phonons or spin–orbit coupling", "program": "dft", "known_error": "In our tests on 54 crystals with direct gaps over 1.2 eV, it missed the refractive index measured below the gap by 3% on average, while Abbe numbers were about a quarter too high, and absorption near the edge was often only half the measured."}, "notes": ["The onsets share the error of HSE06's gap. In our tests on 19 crystals other than halides to which it gave over 6 eV, HSE06 missed the measured gap, mostly an edge of absorption, by 0.65 eV on average, and was usually too narrow.", "The remaining notes are on the crystal's structure and ground state.", "The gap in r²SCAN is typically 20 to 30% too narrow, by our tests."], "caution": "The crystal's structure or ground state is in some doubt; see the notes after the results.", "values": {"refractive_index_at_long_wavelengths": 1.66, "electronic_permittivity": 2.76, "refractive_index_at_589_nm": 1.67, "refractive_index_at_589_nm_by_polarisation": {"across c": 1.67, "along c": 1.69}, "birefringence_at_long_wavelengths": 0.021, "birefringence_at_589_nm": 0.022, "abbe_number": 67, "onset_of_direct_absorption_at_1_per_μm_eV": 7.37, "onset_above_band_gap_eV": 0.88, "onset_of_direct_absorption_at_10_per_μm_eV": 8.04, "direct_absorption_at_589_nm_per_μm": 0, "efficiency_of_an_ideal_solar_cell_0.5_μm_thick_by_direct_absorption_percent": 0.0}, "structure": {"cell": {"a": 5.598, "c": 7.278}, "sites": [["Na", "1a", 0, 0, 0], ["Na", "1b", "1/3", "2/3", 0.1913], ["Ba", "1a", 0, 0, 0.4826], ["Ba", "1c", "2/3", "1/3", 0.8419], ["P", "1b", "1/3", "2/3", 0.7089], ["P", "1c", "2/3", "1/3", 0.2739], ["O", "1b", "1/3", "2/3", 0.4994], ["O", "1c", "2/3", "1/3", 0.4844], ["O", "3d", 0.1838, 0.8162, 0.7853], ["O", "3d", 0.8153, 0.1847, 0.1958]], "relaxed_in": "r²SCAN", "starting_structure": "a calculated one from the Materials Project"}, "ground_state": {"method": "r²SCAN", "program": "dft", "energy_above_hull_meV_per_atom": 0, "magnetic_order": "none"}, "notes_on_the_results": {"notes": ["Every transition is moved up by 0.99 eV, which makes the least direct gap 6.49 eV, as in HSE06. That is also its band gap.", "The transition across r²SCAN's least direct gap, at Γ, is forbidden or nearly so: its Kane energy 2|p|²/m is under 0.01 eV. The first transition at that point whose mean Kane energy is 1 eV or more lies 1.32 eV higher.", "Direct absorption that is under 1 per μm, but can still matter in a thick piece, begins at the least direct gap of 6.49 eV.", "Some polarisation reaches 1 per μm at 7.18 eV, and at 7.79 eV all of them do, a spread of 0.61 eV. By axis, it is first reached at 7.18 eV across c and 7.79 eV along c.", "Up to 13 eV, the mean ε₂, smoothed by 0.1 eV, has peaks of 3.5 at 9.9 eV, 3.2 at 11.1 eV and 2.9 at 12.4 eV.", "The remaining notes are on the crystal's structure and ground state.", "Learned potentials relaxed some other structures of this formula and put them higher, and DFT didn't calculate them, so one may still be lower."]}, "run_times": {"this_property": ["HSE06 single point with band energies (14 atoms, 36 k-points, bands at 3 k-points): 31 s on 16 vCPUs (Intel Xeon).", "r²SCAN single point with independent-particle optics (14 atoms, 100 k-points, 104 bands, k·p interpolation between the k-points): 24 s on 4 vCPUs (AMD EPYC).", "r²SCAN single point with independent-particle optics (14 atoms, 100 k-points, 1 k-point for the optics, 40 empty bands): 12 s on 4 vCPUs (AMD EPYC).", "Together these used 11 vCPU-minutes."]}}